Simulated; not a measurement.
{"material": "Al(111) on MgF₂(110) (rutile structure)", "family": "metal films on oxides and halides", "design": {"metal": "Al(111)", "substrate": "MgF2(110)"}, "interface": "Al(111) on MgF₂(110) (rutile structure)", "metal_structure": "fcc", "model": "A clean film on a clean face, at 0 K. It is strained to a common cell with at least six of its atoms to a layer, and never to a smaller one or a multiple of that, even where the two lattices match, so it usually meets the face at many different sites. The work of adhesion is the work to part them, or twice the metal's surface energy if that is less. The contact angle follows from it by the Young–Dupré equation.", "method": "r²SCAN+rVV10 with PAW at 450 eV, in the DFT code. The learned potential PET-MAD searched for the face's reconstruction and the film's placing, and DFT relaxed the lowest that it found, with the ceramic's lower half held and the film's outer layers rigid. There is no dipole correction. Each material's crystal and surface energy, and an insulator's band edges, were calculated once beforehand, and aren't among this design's timed runs.", "check_against_measurements": {"summary": "The work of adhesion was compared with published wetting, mostly read at second hand (Harding 1970, Ogino 1973, Li 1992, Gladkikh 2015, and others). Nearly all is of liquid drops, whose works were divided by 0.78, the median ratio of the liquids' measured tensions to the calculated surface energies. On 46 pairs, changes were 0.73 J/m² off, against 0.84 for predicting none, but changes of substrate alone were no better than predicting none, and Fe, Co and Ni on silica came out about 1 J/m² too low. So the least change is supported only for a change of metal. A single contact angle, fitted to all pairs, does better, at 0.60. Pairs that reacted in the laboratory were left out, though some are allowed here, such as Ti on MgO. The angle was not scored, and the height and the barrier are unchecked. Three pairs that were found later, on Y₂O₃ and BaTiO₃, were missed by 0.4 to 0.6 J/m², and leave those figures nearly as they are. Only 16 of the listed crystals were compared, so the rest are unchecked, as are films of Sb, Bi and compounds.", "properties": {"work of adhesion": {"bar": "missed, with an error in a change of 0.73 J/m² where at most 0.45 was allowed, and 73% of signs right where 80% were needed", "least_change_taken_as_resolved": "0.8 J/m²"}}, "failed": {"a work of adhesion's change between two substrates": "an error in a change of 0.68 J/m², against a bar of 0.45 and 0.60 for predicting no change"}}, "work_of_adhesion_J_per_m2": 0.42, "work_to_part_J_per_m2": 0.42, "work_to_part_before_sides_relax_J_per_m2": 0.61, "work_to_part_by_PET_MAD_J_per_m2": 0.27, "contact_angle_degrees": 126, "metal_surface_energy_J_per_m2": 1.03, "ceramic_surface_energy_mean_of_both_faces_J_per_m2": 0.91, "first_layer_above_highest_ceramic_atom_angstrom": 2.29, "first_layer_to_nearest_ceramic_atom": {"Al–F": {"least_angstrom": 2.01, "mean_angstrom": 3.07}, "Al–Mg": {"least_angstrom": 3.5, "mean_angstrom": 3.81}}, "in_the_top_angstrom_of_a_cell_of_the_bare_face": "1 F", "area_angstrom2": 79.1, "film_principal_strains": [-0.0061, -0.0373], "angle_as_laid_between_film_shortest_in_plane_bond_and_face_shortest_repeat_degrees": 23.2, "k_mesh": [4, 3, 1], "electron_barrier_with_HSE06_edges_eV": 2.22, "ceramic_HSE06_gap_on_its_mesh_eV": 9.54, "barrier_range_over_the_middle_atoms_eV": 1.19, "barrier_definition": "The bulk's HSE06 conduction edge, lined up on the electrostatic potential at the slab's middle atoms, less the slab's r²SCAN+rVV10 Fermi level. The range is the span of those atoms' line-ups. That span is between single sites of a thin, relaxed slab, and isn't the mean's error. In 173 test designs the innermost atoms alone moved the mean by at most about 0.25 eV.", "bulk_HSE06_and_r2SCAN_edges_seconds_on_16_CPUs": 7, "structure_relaxed_by_PET_MAD": {"cell_angstrom": [[-6.511, 3.038, 0.0], [-6.511, -9.115, 0.0], [0.0, 0.0, 29.525]], "elements": ["F", "F", "F", "F", "Mg", "Mg", "Mg", "Mg", "Mg", "Mg", "Mg", "Mg", "F", "F", "F", "F", "F", "F", "F", "F", "F", "F", "F", "F", "F", "F", "F", "F", "Mg", "Mg", "Mg", "Mg", "Mg", "Mg", "Mg", "Mg", "F", "F", "F", "F", "F", "F", "F", "F", "F", "F", "F", "F", "F", "F", "F", "F", "Mg", "Mg", "Mg", "Mg", "Mg", "Mg", "Mg", "Mg", "F", "F", "F", "F", "F", "F", "F", "F", "F", "F", "F", "F", "Al", "Al", "Al", "Al", "Al", "Al", "Al", "Al", "Al", "Al", "Al", "Al", "Al", "Al", "Al", "Al", "Al", "Al", "Al", "Al", "Al", "Al", "Al", "Al", "Al", "Al", "Al", "Al", "Al", "Al", "Al", "Al", "Al", "Al", "Al", "Al", "Al", "Al", "Al", "Al", "Al", "Al", "Al", "Al", "Al", "Al", "Al", "Al"], "positions_angstrom": [[-9.766, -6.081, 5.5], [-9.766, -3.042, 5.5], [-3.255, -0.004, 5.5], [-3.255, -3.042, 5.5], [-9.764, -4.561, 6.635], [-9.764, -1.523, 6.635], [-3.253, 1.515, 6.635], [-3.253, -1.523, 6.635], [-6.509, -6.079, 6.85], [-6.509, -3.041, 6.85], [-6.509, 3.035, 6.85], [-6.509, -0.003, 6.85], [-11.793, -4.56, 6.673], [-5.281, -4.56, 6.673], [-5.281, 1.516, 6.673], [-5.281, -1.522, 6.673], [-7.736, -4.56, 6.669], [-7.736, -1.522, 6.669], [-7.736, -7.598, 6.669], [-1.224, -1.522, 6.669], [-9.764, -6.079, 8.052], [-9.764, -3.04, 8.052], [-3.253, -0.002, 8.052], [-3.253, -3.04, 8.052], [-6.511, -6.077, 8.766], [-6.511, -3.039, 8.766], [-6.511, 3.038, 8.766], [-6.511, -0.0, 8.766], [-6.511, -4.557, 10.04], [-6.511, -1.519, 10.04], [-6.511, -7.596, 10.04], [-6.511, 1.519, 10.04], [-9.767, -6.076, 10.04], [-9.767, -3.038, 10.04], [-3.256, -0.0, 10.04], [-3.256, -3.038, 10.04], [-8.483, -4.557, 10.04], [-8.483, -1.519, 10.04], [-8.483, -7.596, 10.04], [-1.971, -1.519, 10.04], [-11.052, -4.557, 10.04], [-4.54, -4.557, 10.04], [-4.54, 1.519, 10.04], [-4.54, -1.519, 10.04], [-6.509, -6.077, 11.349], [-6.518, -3.04, 11.358], [-6.517, 3.035, 11.38], [-6.524, -0.005, 11.349], [-9.769, -6.085, 12.024], [-9.769, -3.062, 12.066], [-3.263, -0.001, 12.021], [-3.258, -3.026, 12.065], [-9.765, -4.601, 13.352], [-9.775, -1.527, 13.296], [-3.268, 1.514, 13.355], [-3.278, -1.487, 13.35], [-6.531, -6.09, 13.28], [-6.521, -3.046, 13.295], [-6.524, 3.032, 13.344], [-6.511, 0.0, 13.278], [-11.762, -4.536, 13.456], [-5.249, -4.592, 13.395], [-5.276, 1.514, 13.406], [-5.275, -1.526, 13.404], [-7.765, -4.564, 13.415], [-7.79, -1.5, 13.412], [-7.767, -7.603, 13.412], [-1.281, -1.554, 13.464], [-9.778, -6.086, 14.548], [-9.608, -3.008, 14.633], [-3.278, -0.002, 14.541], [-3.448, -3.09, 14.626], [-9.27, -2.876, 16.545], [-13.048, -0.037, 16.907], [-10.31, -0.223, 16.532], [-10.887, -5.105, 17.11], [-14.664, -2.318, 17.083], [-11.934, -2.544, 17.035], [-12.502, -7.392, 16.938], [-16.303, -4.61, 17.136], [-13.59, -4.851, 16.935], [-14.168, -9.7, 17.049], [-17.947, -6.881, 17.077], [-15.202, -7.139, 17.097], [-10.498, -1.912, 19.335], [-7.813, -2.187, 19.309], [-11.598, 0.596, 19.328], [-12.149, -4.193, 19.363], [-9.421, -4.433, 19.407], [-13.214, -1.649, 19.337], [-13.755, -6.473, 19.352], [-11.066, -6.731, 19.408], [-14.84, -3.941, 19.404], [-15.415, -8.77, 19.368], [-12.691, -9.006, 19.382], [-16.48, -6.227, 19.405], [-11.798, -0.964, 21.721], [-9.085, -1.218, 21.721], [-6.372, -1.471, 21.721], [-13.426, -3.243, 21.721], [-10.713, -3.496, 21.721], [-8.0, -3.749, 21.721], [-15.054, -5.522, 21.721], [-12.34, -5.775, 21.721], [-9.627, -6.028, 21.721], [-16.681, -7.8, 21.721], [-13.968, -8.054, 21.721], [-11.255, -8.307, 21.721], [-9.266, -2.821, 24.025], [-13.064, -0.036, 24.025], [-10.351, -0.289, 24.025], [-10.894, -5.1, 24.025], [-14.692, -2.315, 24.025], [-11.979, -2.568, 24.025], [-12.521, -7.378, 24.025], [-16.32, -4.593, 24.025], [-13.607, -4.846, 24.025], [-14.149, -9.657, 24.025], [-17.948, -6.872, 24.025], [-15.234, -7.125, 24.025]]}, "structure_relaxed_by_DFT": {"cell_angstrom": [[-6.511, 3.038, 0.0], [-6.511, -9.115, 0.0], [0.0, 0.0, 29.525]], "elements": ["F", "F", "F", "F", "Mg", "Mg", "Mg", "Mg", "Mg", "Mg", "Mg", "Mg", "F", "F", "F", "F", "F", "F", "F", "F", "F", "F", "F", "F", "F", "F", "F", "F", "Mg", "Mg", "Mg", "Mg", "Mg", "Mg", "Mg", "Mg", "F", "F", "F", "F", "F", "F", "F", "F", "F", "F", "F", "F", "F", "F", "F", "F", "Mg", "Mg", "Mg", "Mg", "Mg", "Mg", "Mg", "Mg", "F", "F", "F", "F", "F", "F", "F", "F", "F", "F", "F", "F", "Al", "Al", "Al", "Al", "Al", "Al", "Al", "Al", "Al", "Al", "Al", "Al", "Al", "Al", "Al", "Al", "Al", "Al", "Al", "Al", "Al", "Al", "Al", "Al", "Al", "Al", "Al", "Al", "Al", "Al", "Al", "Al", "Al", "Al", "Al", "Al", "Al", "Al", "Al", "Al", "Al", "Al", "Al", "Al", "Al", "Al", "Al", "Al"], "positions_angstrom": [[-9.766, -6.081, 5.5], [-9.766, -3.042, 5.5], [-3.255, -0.004, 5.5], [-3.255, -3.042, 5.5], [-9.764, -4.561, 6.635], [-9.764, -1.523, 6.635], [-3.253, 1.515, 6.635], [-3.253, -1.523, 6.635], [-6.509, -6.079, 6.85], [-6.509, -3.041, 6.85], [-6.509, 3.035, 6.85], [-6.509, -0.003, 6.85], [-11.793, -4.56, 6.673], [-5.281, -4.56, 6.673], [-5.281, 1.516, 6.673], [-5.281, -1.522, 6.673], [-7.736, -4.56, 6.669], [-7.736, -1.522, 6.669], [-7.736, -7.598, 6.669], [-1.224, -1.522, 6.669], [-9.764, -6.079, 8.052], [-9.764, -3.04, 8.052], [-3.253, -0.002, 8.052], [-3.253, -3.04, 8.052], [-6.511, -6.077, 8.766], [-6.511, -3.039, 8.766], [-6.511, 3.038, 8.766], [-6.511, -0.0, 8.766], [-6.511, -4.557, 10.04], [-6.511, -1.519, 10.04], [-6.511, -7.596, 10.04], [-6.511, 1.519, 10.04], [-9.767, -6.076, 10.04], [-9.767, -3.038, 10.04], [-3.256, 0.0, 10.04], [-3.256, -3.038, 10.04], [-8.483, -4.557, 10.04], [-8.483, -1.519, 10.04], [-8.483, -7.596, 10.04], [-1.971, -1.519, 10.04], [-11.052, -4.557, 10.04], [-4.54, -4.557, 10.04], [-4.54, 1.519, 10.04], [-4.54, -1.519, 10.04], [-6.506, -6.078, 11.326], [-6.513, -3.039, 11.34], [-6.512, 3.038, 11.338], [-6.519, -0.0, 11.328], [-9.768, -6.073, 11.989], [-9.772, -3.047, 12.035], [-3.259, -0.009, 11.989], [-3.253, -3.035, 12.036], [-9.758, -4.58, 13.337], [-9.769, -1.523, 13.309], [-3.258, 1.516, 13.324], [-3.27, -1.504, 13.34], [-6.529, -6.085, 13.294], [-6.513, -3.042, 13.327], [-6.514, 3.036, 13.318], [-6.498, 0.003, 13.296], [-11.754, -4.537, 13.372], [-5.245, -4.589, 13.331], [-5.263, 1.523, 13.317], [-5.262, -1.524, 13.326], [-7.766, -4.559, 13.323], [-7.782, -1.495, 13.336], [-7.765, -7.604, 13.318], [-1.274, -1.546, 13.373], [-9.765, -6.082, 14.498], [-9.595, -3.011, 14.612], [-3.267, 0.001, 14.497], [-3.436, -3.079, 14.613], [-9.259, -2.862, 16.59], [-13.03, -0.05, 16.827], [-10.286, -0.233, 16.593], [-10.881, -5.114, 17.047], [-14.659, -2.322, 16.999], [-11.957, -2.569, 16.925], [-12.491, -7.384, 16.891], [-16.29, -4.601, 17.097], [-13.578, -4.855, 16.894], [-14.105, -9.679, 16.924], [-17.918, -6.864, 16.988], [-15.182, -7.114, 17.042], [-10.499, -1.89, 19.249], [-7.804, -2.17, 19.237], [-11.604, 0.614, 19.264], [-12.157, -4.17, 19.3], [-9.424, -4.403, 19.331], [-13.212, -1.633, 19.269], [-13.759, -6.451, 19.301], [-11.074, -6.709, 19.352], [-14.844, -3.915, 19.348], [-15.415, -8.758, 19.294], [-12.699, -8.987, 19.296], [-16.49, -6.213, 19.354], [-11.802, -0.966, 21.645], [-9.089, -1.22, 21.645], [-6.376, -1.473, 21.645], [-13.43, -3.245, 21.645], [-10.717, -3.498, 21.645], [-8.004, -3.752, 21.645], [-15.058, -5.524, 21.645], [-12.344, -5.777, 21.645], [-9.631, -6.03, 21.645], [-16.685, -7.802, 21.645], [-13.972, -8.056, 21.645], [-11.259, -8.309, 21.645], [-9.27, -2.823, 23.949], [-13.068, -0.038, 23.949], [-10.355, -0.291, 23.949], [-10.898, -5.102, 23.949], [-14.696, -2.317, 23.949], [-11.983, -2.57, 23.949], [-12.525, -7.38, 23.949], [-16.324, -4.595, 23.949], [-13.611, -4.849, 23.949], [-14.153, -9.659, 23.949], [-17.952, -6.874, 23.949], [-15.238, -7.127, 23.949]]}, "run_times": ["search of a film's placings with PET-MAD (120 atoms): 98 s on 16 vCPUs (AMD EPYC).", "r²SCAN+rVV10 relaxation of a slab, 5 runs (48 to 120 atoms): 39 to 167 s each on 16 vCPUs (AMD EPYC, Intel Xeon).", "r²SCAN+rVV10 levels of a slab (120 atoms): 54 s on 16 vCPUs (AMD EPYC)."]}